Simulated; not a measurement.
{"formula": "BaCa2Ti2O7", "space_group": "I4/mmm", "property": "band gap", "method": {"name": "HSE06, without phonons or spin–orbit coupling, but for the values that name the coupling", "program": "dft", "known_error": "In our tests on 25 oxides of early transition metals to which it gave 2 to 4 eV, HSE06 missed the measured gap, mostly an edge of absorption, by 0.4 eV on average, and was usually too wide."}, "notes": ["Coordinates of k are in the reciprocal axes of the conventional cell."], "structure": {"cell": {"a": 3.914, "c": 19.777}, "sites": [["Ba", "2a", 0, 0, 0], ["Ca", "4e", 0, 0, 0.1855], ["Ti", "4e", 0, 0, 0.3945], ["O", "2b", 0, 0, 0.5], ["O", "4e", 0, 0, 0.2989], ["O", "8g", 0, 0.5, 0.1052]], "relaxed_in": "r²SCAN", "starting_structure": "a calculated one, made by putting other elements into a structure from the Materials Project or the Crystallography Open Database and relaxing it with the learned potential PET-OMat"}, "values": {"band_gap_eV": 3.25, "gap_type": "indirect", "valence_top_at": "zone-boundary point k = (0.5, 0.5, 0)", "conduction_bottom_at": "Γ", "least_direct_gap_eV": 3.54, "least_direct_gap_at": "Γ", "band_gap_with_spin_orbit_eV": 3.25}, "ground_state": {"method": "r²SCAN", "program": "dft", "energy_above_hull_meV_per_atom": 26, "band_gap_eV": 2.16, "magnetic_order": "none"}, "notes_on_the_results": {"notes": ["Spin–orbit coupling doesn't change the gap in r²SCAN on this structure, and so is taken not to change HSE06's."]}, "run_times": {"this_property": ["HSE06 single point with band energies (12 atoms, 64 k-points, bands at 2 k-points): 16 s on 16 vCPUs (AMD EPYC).", "r²SCAN+SOC single point with band energies (12 atoms, 64 k-points, with a search for the band edges over many further k-points): 15 s on 16 vCPUs (AMD EPYC).", "Together these used 8.3 vCPU-minutes.", "Of these, the runs added for a study of the band edges with spin–orbit coupling (methods run: r²SCAN+SOC) used 4.0 vCPU-minutes.", "A calculation may also rest on runs that weren't added for it."]}}